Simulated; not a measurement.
{"property": "binding of a point defect to a dislocation", "host": "Ge", "host_structure": "diamond-cubic", "dislocation": "90° Shockley partial", "burgers_vector": "1/6⟨112⟩, 2.32 Å long", "line": "⟨110⟩", "glide_plane": "{111}", "form": "glide set, with the double-period reconstruction", "defect": "interstitial Cl", "series": ["Interstitials at the 90° Shockley partial (double period) in Ge, by defect", "Interstitial Cl at the dislocations of Ge, by dislocation", "Interstitial Cl at the 90° Shockley partial (double period) in diamond-cubic elements, by host"], "definition": "The defect's energy in the perfect crystal less that at its best place found at the core, each over the same cell without it, so that a positive value means attraction. The defect is defined by the atoms added and removed, and may take any shape. The main value has the Fermi level at the middle of each method's own gap, and on each side the charge that HSE06 makes stable there, among those found. The cores' own bands keep their filling.", "cell": "A periodic cell of 576 atoms, 16.1 Å long along the line, has two straight dislocations of opposite sign, joined by a ribbon of intrinsic stacking fault. Each lies 20 Å from the nearest other, and the cell was strained to cancel its mean stress, except along the line. One dislocation takes the defect.", "method": "Plane-wave PAW DFT in our DFT code, at 0 K, with no vibrations or spin–orbit coupling. Every run has a cutoff of 330 eV (the middle of its fade, and below the program's default for many elements), with our DFT code's larger frozen core for Ge, and Gaussian smearing of 0.01 eV. r²SCAN relaxed the structures, at its own lattice. The values in HSE06 and a dielectric-dependent r²SCAN hybrid (5.6% exact exchange, which is 1/ε∞ in r²SCAN) are single points on those. Each supercell's energy follows our DFT code's search for lower electronic states, magnetic ones included. The reference is a perfect supercell of 576 atoms with the same length along the line. Forces are under 0.02 eV/Å, at the k-point (¼, ¼, ¼). Charged cells have Kumagai and Oba's correction, with r²SCAN's static permittivity (a mean of 17.7), and the two cells are aligned by the potential at the atoms farthest from the cores. A charge counts only where our own test finds its carriers bound to the defect, and not spread through the cell or along a core. A carrier that only a hybrid's own relaxation would trap is missed.", "search": "At the core the learned potential PET-MAD made 96 relaxations, from unlike hollows and other places and from random leaps. At each charge of the main search another learned potential relaxed 76 starts. DFT relaxed 10 structures: the lowest of those, and at other charges its own lowest. The perfect crystal was searched likewise, with 12 in DFT.", "known_errors": "This kind of calculation missed its small check against measurements. In Si, r²SCAN binds neutral O 44% and neutral B 90% more strongly than measured, and neutral Au 53% more weakly, though measurements average over sites. A weaker check of sites, mostly against images of nitride alloys, passed with 9 of 10: in eight cases in GaN, AlN and diamond (four from one experiment) r²SCAN puts the solute on the observed side of the core, as its size alone would, and in GaN it picks the dislocation that gathers more Al, but not the one that gathers more Mg. Binding energies in other hosts, and the charge levels, are unchecked. In 15 repeats, a cell with 1.8 times the atoms changed r²SCAN's binding by 0.025 eV (3%) on average, and by up to 0.08 eV (20%) for a charged dopant in GaAs. In 5, a longer line changed it by 0.016 eV (1%) on average. In 29 random cases, two searches from different seeds, one twice as wide and neither with exchanges of atoms, gave main values within 0.05 eV in 25. For a vacancy and an interstitial in SiC they differed by 0.6 and 0.7 eV (19 and 66%). In 6 cases the energy at some charge differed by over 0.1 eV, so the other charges and the levels are less sure. On 67 bindings in 14 semiconductors, r²SCAN in VASP differed by 0.024 eV (2%) on average, and at most by 0.18 eV (43%), for Cu in InP. That leaves out five in which VASP ended in another spin state, and those in which it gave no value. In 58 tests of r²SCAN, PBEsol and RPBE on small cells, these settings gave forces within 0.5% of those at 600 eV with the default cores.", "doubts": ["Some of these results are doubtful; see the notes after them."], "charge": {"at_the_core": -1, "in_the_perfect_crystal": 1}, "binding_energy_eV": {"r²SCAN": 1.6, "HSE06": 1.67, "dielectric-dependent r²SCAN hybrid": 1.62}, "agreement": "All find attraction. They span 0.07 eV, or 4% of their mean size.", "by_charge": {"+1": {"r²SCAN at the core": "2 Ge at 2.32–2.33 Å, 0.0 μB", "r²SCAN in the perfect crystal": "2 Ge at 2.27 Å, 0.0 μB", "binding_eV": {"r²SCAN": 1.61, "HSE06": 1.6}}, "0": {"r²SCAN at the core": "leaves holes in a band", "r²SCAN in the perfect crystal": "2 Ge at 2.25–2.44 Å, 1.0 μB, and metastable, as freeing carriers to a band gains 0.23 eV"}, "−1": {"r²SCAN at the core": "11 Ge at 2.78–3.46 Å, 0.0 μB", "r²SCAN in the perfect crystal": "2 Ge at 2.20–2.74 Å, 0.0 μB, and metastable, as freeing carriers to a band gains 0.51 eV"}, "−3": {"r²SCAN at the core": "leaves electrons in a band", "r²SCAN in the perfect crystal": "not calculated"}}, "charge_levels": {"about": "Transitions between the charges that count, in eV above the perfect crystal's valence edge, so with no shallow, hydrogen-like ones. HSE06 has only the charges that r²SCAN makes stable in or near its gap, at the core or in the crystal. The core's are given only within the window in which the clean core stays neutral, as judged by the clean array's bands and by opening a bond to trap two carriers.", "r²SCAN": {"crystal's_gap": 0.34, "in_the_perfect_crystal": "none found", "window": [0.02, 0.24], "at_the_core": {"+1/−1": 0.18}, "binding_eV_with_the_Fermi_level_at_the_window's_ends": [1.61, 1.74]}, "HSE06": {"crystal's_gap": 0.77, "in_the_perfect_crystal": "none found", "window": [0.04, 0.61], "at_the_core": {"+1/−1": 0.35}, "binding_eV_with_the_Fermi_level_at_the_window's_ends": [1.6, 2.12]}}, "by_place": {"about": "r²SCAN's binding at each unlike place that it relaxed, with the charge −1 there and in the perfect crystal. It leaves out 3 where the defect didn't hold that charge or the other dislocation changed, which may be lower.", "columns": ["x from the core's middle (Å)", "y", "the clean site's volume (% over the crystal's)", "nearest atoms", "binding (eV)"], "rows": [[1.5, 1.2, 3.8, "11 Ge at 2.78–3.46 Å", 2.46], [-1.6, 0.3, 3.5, "2 Ge at 2.21–2.73 Å", 2.06]]}, "structures_in_r²SCAN": {"about": "Of the main states. Atoms are given in Å from the guest, with z along the line, and at the core y normal to {111}. The crystal's nearest neighbours are 2.46 Å apart. An interstitial's clean site is the six nearest atoms of the clean cell. A Löwdin charge depends on its basis, and suits only a comparison of the two places.", "clean_core": {"period_ang": 8.03, "in_8.03_ang_of_line": {"rings_of_3_4_5_or_7_atoms": {"5": 4, "7": 8}, "atoms_without_their_four_usual_neighbours": {}}, "shortest_and_longest_bonds_ang": {"Ge–Ge": [2.4, 2.58]}, "least_and_greatest_bond_angle_deg": [94, 134]}, "at_the_core": {"ang_from_the_core's_middle": 1.9, "side": "away from the extra half-plane (stretched)", "clean_site's_Voronoi_volume_percent_over_the_crystal's": 3.8, "electron's_potential_energy_at_the_clean_site_over_the_far_atoms'_eV": -0.04, "nearest_atoms": "11 Ge at 2.78–3.46 Å", "host_atoms_that_moved_over_0.3_bonds": 0, "Lowdin_charge_e": -0.32, "moment_added_to_the_cell_muB": 0.0, "charge_correction_eV": 0.04, "atoms": ["Cl 0.00 0.00 0.00", "Ge 2.64 -0.88 0.07", "Ge -2.26 -0.87 -1.40", "Ge -1.59 1.55 -1.71", "Ge 2.31 1.61 0.16", "Ge -0.64 -0.88 2.67", "Ge -2.10 -1.86 0.95", "Ge -1.24 1.55 2.36", "Ge 0.93 2.34 -1.82", "Ge 1.62 -1.86 -2.03", "Ge 1.68 -1.69 2.18", "Ge 1.10 2.42 2.22", "Ge -2.63 2.34 0.37", "Ge -0.74 -1.85 -3.04"]}, "in_the_perfect_crystal": {"nearest_atoms": "2 Ge at 2.27 Å", "host_atoms_that_moved_over_0.3_bonds": 2, "Lowdin_charge_e": -0.06, "moment_added_to_the_cell_muB": 0.0, "charge_correction_eV": 0.04, "atoms": ["Cl 0.00 0.00 0.00", "Ge 0.04 -2.10 0.86", "Ge 0.00 2.10 0.86", "Ge -1.22 2.37 -1.29", "Ge 1.25 -2.37 -1.28", "Ge 0.02 -1.25 -3.14", "Ge 0.01 1.25 -3.14", "Ge -2.40 -2.25 0.87", "Ge 2.43 2.24 0.86", "Ge -3.41 -1.23 -1.15", "Ge -3.43 1.26 -1.14", "Ge 3.44 1.23 -1.15", "Ge -1.21 2.16 2.96", "Ge 3.46 -1.26 -1.14", "Ge 1.24 -2.15 2.96"]}}, "notes_on_the_results": {"doubts": ["Our DFT code warned of gap_may_close in HSE06 and the dielectric-dependent r²SCAN hybrid."]}, "run_times": ["r²SCAN relaxation of the host alone in the dipole's cell, with a search for lower electronic states, in our DFT code (576 atoms): 376 s on 32 vCPUs (AMD EPYC).", "a search of a defect's sites and shapes, with the learned potential PET-MAD, 2 runs (576 atoms): 181 to 320 s each on 16 vCPUs (AMD EPYC, Intel Xeon).", "r²SCAN relaxation of the defect in the dipole's cell, with a search for lower electronic states, in our DFT code, 10 runs (577 atoms): 29 to 71 s each on one H100.", "relaxations with a learned potential, and not DFT, 10 runs (577 atoms): 5 to 18 s each on one shared H100.", "r²SCAN relaxation of the host after the guest has left, in the dipole's cell, with a search for lower electronic states, in our DFT code (576 atoms): 30 s on one H100.", "HSE06 single point of the defect in the dipole's cell, with a search for lower electronic states, in our DFT code, 2 runs (577 atoms): 54 to 60 s each on one H100.", "HSE06 single point of the host alone in the dipole's cell, with a search for lower electronic states, in our DFT code (576 atoms): 48 s on one H200.", "r²SCAN relaxation of carriers that the clean core traps, in the dipole's cell, with a search for lower electronic states, in our DFT code, 2 runs (576 atoms): 417 to 443 s each on 32 vCPUs (AMD EPYC).", "dielectric-dependent r²SCAN hybrid single point of the defect in the dipole's cell, with a search for lower electronic states, in our DFT code (577 atoms): 77 s on one H100.", "dielectric-dependent r²SCAN hybrid single point of the host alone in the dipole's cell, with a search for lower electronic states, in our DFT code (576 atoms): 61 s on one H200.", "r²SCAN relaxation of the host alone in the perfect supercell, with a search for lower electronic states, in our DFT code (576 atoms): 359 s on 32 vCPUs (AMD EPYC).", "r²SCAN relaxation of the defect in the perfect supercell, with a search for lower electronic states, in our DFT code, 12 runs (577 atoms): 29 to 58 s each on one H100.", "HSE06 single point of the defect in the perfect supercell, with a search for lower electronic states, in our DFT code, 3 runs (577 atoms): 51 to 59 s each on one H100.", "HSE06 single point of the host alone in the perfect supercell, with a search for lower electronic states, in our DFT code (576 atoms): 46 s on one H200.", "dielectric-dependent r²SCAN hybrid single point of the defect in the perfect supercell, with a search for lower electronic states, in our DFT code (577 atoms): 67 s on one H100.", "dielectric-dependent r²SCAN hybrid single point of the host alone in the perfect supercell, with a search for lower electronic states, in our DFT code (576 atoms): 62 s on one H200."]}